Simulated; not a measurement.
{"formula": "La2FeCuC", "space_group": "P4/mmm", "property": "orbital make-up of the electronic states", "method": {"name": "r²SCAN, with Löwdin's projections of the states", "program": "our DFT code", "known_error": "In our tests on 61 crystals, our DFT code and VASP agreed within 0.05 eV on a centre and 1 point on a share nine times in ten, but another choice of orbitals often changes a share by 10 to 60% of itself, and typically moves a centre by 0.1 eV, or by 0.3 for an early metal's d and 0.7 for a metal's p."}, "notes": ["Our DFT code projects the states on free atoms' orbitals, made orthogonal by Löwdin's method, and our own script averages over energy, so counts and shares are approximate.", "A shell's centre is the mean energy of the middle 80% of its filled states, over all its element's atoms, and its marks are the means around their 10% and 90% points. Its count includes its share of the bonds, so a formally empty shell has one too.", "Energies are from the Fermi level, and states are counted down to −12 eV, or −17 for La 5d and C 2p. A shell may have gaps between its marks, so its centre is a mean and needn't be a level. Weight in a distant band can pull a mark far out, and the centre too.", "Densities of states are of both spins, and are converged to about 5%, except beside narrow peaks and in dips. Those at the Fermi level are averaged over about 0.1 eV, so beside a steep edge they take in its tail.", "The rest of the states lies in shells that aren't named, such as most elements' outer s, or in no orbital, as between the atoms. Most metals' empty p shells aren't projected on, so their neighbours' counts and shares take in part of that weight.", "The d shell of La is wide enough to take in part of the neighbours' states, so its weight in the filled states and at the Fermi level can be too high.", "The f shell of La is empty in the free atom, so its count is mixed in from other states, and its weight in the filled states and at the Fermi level depends much on the projection.", "The remaining notes are on the crystal's structure and ground state.", "r²SCAN puts the magnetic metals Cr, Fe and Co too low in energy beside many of their compounds, so one that has been made can seem unstable, most of all where that element is among its competing phases.", "r²SCAN can give a metal moments that are too large, or that the real one lacks, and can choose the wrong order."], "values": {"filled_shells": {"La 5d": {"electrons_per_atom": 2.2, "centre_eV": -2.01, "lower_mark_eV": -5.7, "upper_mark_eV": -0.4}, "La 4f": {"electrons_per_atom": 0.2, "centre_eV": -1.71, "lower_mark_eV": -4.4, "upper_mark_eV": -0.4}, "Fe 3d": {"electrons_per_atom": 6.6, "centre_eV": -2.23, "lower_mark_eV": -4.1, "upper_mark_eV": -0.7}, "Cu 3d": {"electrons_per_atom": 9.7, "centre_eV": -2.85, "lower_mark_eV": -3.1, "upper_mark_eV": -2.5}, "C 2p": {"electrons_per_atom": 3.4, "centre_eV": -2.68, "lower_mark_eV": -4.7, "upper_mark_eV": -1.0}}, "states_at_the_fermi_level_per_eV_per_atom": 0.58, "mean_states_per_eV_per_atom_in_ranges_from_the_fermi_level": {"−1.5 to 0 eV": 0.77, "−0.3 to 0 eV": 0.42, "0 to 0.3 eV": 0.72, "0 to 1.5 eV": 0.67}, "shares_at_the_fermi_level_percent": {"La 5d": 55, "Fe 3d": 18, "La 4f": 5, "Cu 3d": 4, "C 2p": 3, "the rest": 16}, "states_at_the_fermi_level_per_eV_per_atom_of_its_element": {"La 5d": 0.78, "La 4f": 0.071, "Fe 3d": 0.5, "Cu 3d": 0.11, "C 2p": 0.087}}, "structure": {"cell": {"a": 5.313, "c": 3.735}, "sites": [["La", "2e", 0, 0.5, 0.5], ["Fe", "1a", 0, 0, 0], ["Cu", "1c", 0.5, 0.5, 0], ["C", "1b", 0, 0, 0.5]], "relaxed_in": "r²SCAN", "starting_structure": "a calculated one from the Alexandria database"}, "ground_state": {"method": "r²SCAN", "program": "our DFT code", "energy_above_hull_meV_per_atom": 69, "magnetic_order": "antiferromagnetic"}, "notes_on_the_results": {"notes": ["Within 1.5 eV of the Fermi level the density of states, per eV and atom and averaged over about 0.1 eV, is highest (1.26) at −0.65 eV. Within 1.5 eV of the Fermi level it is lowest (0.39) at −0.25 eV."]}, "run_times": {"this_property": ["Our DFT code, r²SCAN single point with density of states (10 atoms, 245 k-points, 1,521-point k-mesh for the density of states, spin-polarised): 25 s on 16 vCPUs (AMD EPYC)."]}}